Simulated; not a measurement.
{"formula": "Ba2AuZn", "space_group": "Amm2", "property": "plasma frequency and Fermi velocity", "method": {"name": "r²SCAN", "program": "The DFT code and BoltzTraP2 26.3.1", "known_error": "In our tests on 28 metals, its plasma frequencies missed the measured ones by 13% in the median and were mostly too high, most of all in the magnets Fe and FeSn, at 1.7 and 2.6 times the measured."}, "notes": ["BoltzTraP2 interpolated the bands from 638 irreducible k-points. The sums over the Fermi surface are at 300 K, without spin–orbit coupling. The plasma frequency is Drude's, unscreened. All electrons are taken to have one mean free path λ, which isn't calculated. Correlations that make electrons heavier are left out."], "caution": "The crystal's structure or ground state is in some doubt; see the notes after the results.", "values": {"plasma_frequency_eV": 3.26, "rms_fermi_velocity_1e5_m_per_s": 4.15, "resistivity_times_mean_free_path_1e-16_ohm_m2": 20.7, "lowest_plasma_frequency_eV": 2.54, "highest_plasma_frequency_eV": 3.84, "resistivity_times_mean_free_path_along_best_axis_1e-16_ohm_m2": 15.6, "resistivity_times_mean_free_path_along_worst_axis_1e-16_ohm_m2": 33.4}, "structure": {"cell": {"a": 4.761, "b": 4.761, "c": 12.207}, "sites": [["Ba", "2a", 0, 0, 0], ["Ba", "2b", 0.5, 0, 0.2821], ["Au", "2a", 0, 0, 0.6974], ["Zn", "2b", 0.5, 0, 0.5847]], "relaxed_in": "r²SCAN", "starting_structure": "a calculated one from the Alexandria database"}, "ground_state": {"method": "r²SCAN", "program": "dft", "energy_above_hull_meV_per_atom": 18, "magnetic_order": "none"}, "notes_on_the_results": {"notes": ["The plasma frequency is 3.84 eV along a, 3.25 along b and 2.54 along c, with a root mean square of 3.26. On their own k-mesh, these sums have 0.82 states per eV and atom at the Fermi level.", "The resistivity times λ is 15.6 × 10⁻¹⁶ Ω m² along a, 19.7 along b and 33.4 along c, with a harmonic mean of 20.7.", "The remaining notes are on the crystal's structure and ground state.", "Another structure of this formula, one from Alexandria in space group R3m, lies 12 meV per atom below the crystal."]}, "run_times": {"this_property": ["r²SCAN single point with band energies, 4 runs (4 atoms, 320 k-points): from 19 s (bands at 102 k-points) to 43 s (bands at 320 k-points) on 4 vCPUs (AMD EPYC), summing to 2.1 min.", "r²SCAN single point with band energies (4 atoms, 320 k-points, bands at 638 k-points): 15 s on 16 vCPUs (AMD EPYC).", "BoltzTraP2, band interpolation and Boltzmann transport, 3 runs (4 atoms, 3 bands): from 4 s (102 irreducible k-points) to 5 s (240 irreducible k-points) on 4 vCPUs, summing to 13 s.", "Together these used 13 vCPU-minutes."]}}